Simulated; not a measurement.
{"formula": "BaAgAuTe2", "space_group": "Cmme", "property": "Bader charges", "method": {"name": "r²SCAN+rVV10, with Bader's analysis of the density", "program": "our DFT code", "known_error": "In our tests on over 100 crystals, our DFT code's and VASP's mean charges of an element differed by 0.01 e in the median, and by about 0.3 e at most, in perchlorates, where our DFT code's match a calculation with all the electrons."}, "notes": ["A Bader charge is not an oxidation state: in a salt it's usually smaller, and in an alloy it also counts how the atoms share the space.", "Our own script averages the atoms' charges, and gives any maximum of the density on a bond between two like atoms of a non-metal or metalloid to those atoms.", "The values leave out spin–orbit coupling.", "The remaining notes are on the crystal's structure and ground state.", "r²SCAN+rVV10 puts Cu's and Ag's filled d levels too high, so such a compound's gap is typically 0.6 to 1.1 eV too narrow, and can close."], "values": {"mean_charges_e": {"Ag": 0.23, "Ba": 1.4, "Au": -0.24, "Te": -0.7}, "mean_basin_volumes_Å3": {"Ag": 21.1, "Ba": 28.5, "Au": 26.3, "Te": 36.3}}, "structure": {"cell": {"a": 6.243, "b": 15.348, "c": 6.204}, "sites": [["Ag", "4a", 0.25, 0, 0], ["Ba", "4g", 0, 0.25, 0.2598], ["Au", "4d", 0, 0, 0.5], ["Te", "8m", 0, 0.1314, 0.7621]], "relaxed_in": "r²SCAN+rVV10", "starting_structure": "a calculated one from the Alexandria database"}, "ground_state": {"method": "r²SCAN+rVV10", "program": "our DFT code", "energy_above_hull_meV_per_atom": 93, "magnetic_order": "none"}, "run_times": {"this_property": ["Our DFT code, r²SCAN+rVV10 single point with Bader charges (10 atoms, 144 k-points): 38 s on 4 vCPUs (Intel Xeon)."]}}